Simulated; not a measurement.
{"formula": "ZrFeB4", "space_group": "Pbam", "property": "altermagnetism and spin splitting", "method": {"name": "r²SCAN", "program": "dft", "known_error": "Its classing of a given order agreed with a second analysis for all 137 antiferromagnets in our tests, so it is as sure as the calculated order and structure."}, "notes": ["The remaining notes are on the crystal's structure and ground state.", "r²SCAN can give a metal moments that are too large, or that the real one lacks, and can choose the wrong order."], "values": {"is_altermagnet": false, "largest_spin_moment_within_a_sphere_μB": 1.44}, "structure": {"cell": {"a": 5.765, "b": 11.176, "c": 3.283}, "sites": [["Zr", "4g", 0.1269, 0.1512, 0], ["Fe", "4g", 0.1305, 0.4111, 0], ["B", "4h", 0.0255, 0.6932, 0.5], ["B", "4h", 0.1152, 0.5474, 0.5], ["B", "4h", 0.1342, 0.9679, 0.5], ["B", "4h", 0.2131, 0.8138, 0.5]], "relaxed_in": "r²SCAN", "starting_structure": "a calculated one from the Open Quantum Materials Database"}, "ground_state": {"method": "r²SCAN", "program": "dft", "energy_above_hull_meV_per_atom": 0, "magnetic_order": "antiferromagnetic"}, "notes_on_the_results": {"notes": ["In the calculated order, spins are parallel out to 2.49 Å, and opposed in all of the Fe–Fe pairs at 3.28 Å and in all at 4.12 Å. The real crystal's pattern can be another.", "It isn't an altermagnet, since a translation takes one spin's atoms to the other's, which makes the two spins' bands the same at every k-point. None of the orders that were searched is one."]}}